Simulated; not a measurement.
{"formula": "CdTe", "space_group": "P6_422", "property": "point defect", "of": {"defect": "Li on Cd's site"}, "method": {"name": "DD-RSH-CAM supercell at one k-point, with the atoms held where r²SCAN+rVV10 left them after a search in PBEsol, and corrected for its size", "program": "VASP 6.6.1, with our DFT code for the band gap and the permittivities, and pydefect 0.10.1 for the correction", "known_error": "Four deep acceptors' levels were 0.4 to 1.2 eV deeper than measured."}, "notes": ["Charges from +1 to −1 were calculated, in a supercell of 54 atoms whose images lie 13.0 Å apart. There, at one mean-value k-point, away from Γ, VASP relaxed eight defect structures with PBEsol, and then, with r²SCAN+rVV10, the best at each charge that the defect held. A relaxation stops, often at its first step in the second functional, once it is predicted to gain under 4 meV more in the first or 8 meV in the second, and that gain is counted. One that runs out of steps may have up to 50 meV left. The size correction (after Kumagai and Oba) uses a static permittivity of 17.2 to 17.9 by axis.", "Only the nearest neighbours are listed, so longer bonds may be left out.", "A shallow level's depth isn't the hybrid's own, since the model takes its mass and permittivity from the study in r²SCAN.", "The remaining notes are on the crystal's structure and ground state.", "A real form can lie above another if it is made at high pressure or temperature. DFT can also misrank two forms, as r²SCAN puts rutile above anatase, and hcp Co above bcc.", "Without spin–orbit coupling, a narrow gap in r²SCAN+rVV10 of a compound of Sb, Te, Hg or Tl can be too wide as well as too narrow."], "caution": "Some of these results are doubtful; see the notes after them.", "values": {"host_band_gap_eV": 1.13, "stable_charges": [0, -1], "transition_levels": [{"charges": "0/-1", "above_valence_band_eV": 0.01, "below_conduction_band_eV": 1.12, "kind": "shallow acceptor"}]}, "measured": ["Measured on CdTe (F-43m): defect level above the valence band 58 meV (for Li, acceptor, Cd site, photoluminescence).", "Measured on CdTe (F-43m): defect level above the valence band 57.8 meV (for Li, acceptor).", "Measured on CdTe (F-43m): defect level above the valence band 57.8 meV (for Li, substitutional acceptor, photoluminescence).", "Measured on CdTe (F-43m): defect level above the valence band 57.8 meV (for Li, acceptor, substitutional, photoluminescence).", "Measured on CdTe (F-43m): defect level above the valence band 58 meV, or 0.058 eV (for Li, shallow acceptor, Cd site)."], "structure": {"cell": {"a": 4.526, "c": 10.426}, "sites": [["Cd", "3c", 0.5, 0, 0], ["Te", "3d", 0.5, 0, 0.5]], "relaxed_in": "r²SCAN+rVV10", "starting_structure": "a calculated one from the Materials Project"}, "ground_state": {"method": "r²SCAN+rVV10", "program": "our DFT code", "energy_above_hull_meV_per_atom": 72, "magnetic_order": "none"}, "notes_on_the_results": {"notes": ["VASP then ran DD-RSH-CAM on two of the defect's structures and on the perfect cell, with the atoms held. Those are the states that were stable in r²SCAN or might become so, and the hybrid hasn't tested any other charge. The valence-band top is the perfect cell's highest level, moved by r²SCAN's step from its k-point to the true top, and the gap of 1.1 eV is DD-RSH-CAM's by our DFT code. These values leave out spin–orbit coupling, which narrows the ground state's gap by 0.09 eV. DD-RSH-CAM's share of exact exchange falls from 100% at short range to 10% at long range, which is the inverse of the crystal's electronic permittivity, and is half way between at 0.4 Å.", "As the Fermi level rises through the gap, the defect's charge goes from 0 to −1. (0/−1) is shallow: no deeper state of its hole was found, and a hydrogen-like model with a calculated band mass of 0.32 free-electron masses binds it by roughly 0.014 eV. No positive state was found to be stable in the gap.", "Counting from the valence-band top, the study from r²SCAN+rVV10's energies, in HSE06's gap of 0.9 eV, has (0/−1) shallow, about 0.014 eV from the valence-band top by a hydrogen-like model.", "At a charge of −1, it has 4 Te at 2.77 to 2.79 Å, where Cd had 4 Te at 2.85 Å.", "In DD-RSH-CAM some of the charge is in a band at a charge of 0, so that state is left out.", "These further numbers aren't settled. A state at a charge of 0 isn't counted, since some of the charge is in a band. If it is counted, then by DD-RSH-CAM's own states, at 0 and −1, (0/−1) lies 0.10 eV above the valence-band top. The energy of so spread a hole depends on the cell. At its one k-point, the perfect crystal's highest filled level lies 0.17 eV below the valence-band top, and the hole gains up to 0.16 eV by exchange with itself.", "The remaining notes are on the crystal's structure and ground state.", "The crystal's relaxation began in space group P3_121 with 6 atoms in the primitive cell, and ended within 0.03 Å of the higher symmetry of space group P6_422.", "The crystal lies 72 meV per atom above another structure of this formula, a measured one (COD 9008840) in space group F-43m."]}, "run_times": {"this_property": ["Our DFT code, r²SCAN DFPT permittivity and Born charges with their ground state (6 atoms, 243 k-points, further k-points of its own for the field's response): 38 s on 16 vCPUs (AMD EPYC).", "Our DFT code, RPA@r²SCAN dielectric matrix at one q-point with its ground state (6 atoms, 4 k-points, 771 empty bands, 150 eV screening cutoff): 14 s on 16 vCPUs (AMD EPYC).", "Our DFT code, DD-RSH-CAM single point (6 atoms, 72 k-points): 30 s on 16 vCPUs (AMD EPYC).", "Our DFT code, DD-RSH-CAM's screened stand-in single point with band energies (6 atoms, 72 k-points, bands at 1 k-point): 47 s on 16 vCPUs (AMD EPYC).", "Our DFT code, r²SCAN single point, 2 runs (6 atoms): 9 s (75 k-points) and 12 s (243 k-points) on 4 vCPUs (AMD EPYC).", "Our DFT code, r²SCAN single point with band energies, 2 runs (6 atoms, 144 k-points): 11 s (bands at 6 k-points) and 19 s (bands at 70 k-points) on 4 vCPUs (AMD EPYC).", "Our DFT code, HSE06 single point with band energies (6 atoms, 72 k-points, bands at 1 k-point): 45 s on 16 vCPUs (AMD EPYC).", "Our DFT code, r²SCAN single point with band energies (6 atoms, 144 k-points, bands at 4 k-points): 11 s on 4 vCPUs (AMD EPYC).", "Our DFT code, r²SCAN DFPT Γ-point phonons, permittivity and Born charges with their ground state (6 atoms, 144 k-points, further k-points of its own for the field's response): 56 s on 16 vCPUs (AMD EPYC).", "pydefect, finite-size charge corrections, 8 runs: 2 to 3 s each on 4 vCPUs (AMD EPYC), summing to 22 s.", "Its runs, timed or not, include those on the perfect crystal, and the semilocal search for the defect's structures."]}}